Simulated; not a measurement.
{"formula": "C10H7N5O2", "space_group": "Cc", "property": "electric field gradients and quadrupole couplings", "method": {"name": "r²SCAN+rVV10", "program": "dft", "known_error": "In our tests on 74 crystals, 83 quadrupole couplings of various elements lay typically 10% from the measured ones, and within 25% four times in five, though small ones can be far off."}, "notes": ["The gradients are for atoms at rest. Vzz is the tensor's principal value of largest size. A coupling is the size of eQVzz/h, for the isotope's tabulated quadrupole moment Q (Stone, IAEA, INDC(NDS)-0833, 2021). A site's number counts its element's sites in the structure's order.", "Our tests had no ²H, and no ¹⁴N in a molecule. Where water or a CH₃, NH₃ or NH₄ group turns, a measured coupling is an average, and can be far smaller."], "caution": "The crystal's structure or ground state is in some doubt; see the notes after the results.", "structure": {"cell": {"a": 3.623, "b": 26.749, "c": 10.02, "beta": 93.35}, "sites": [["C", "4a", 0, 0.0415, 0], ["C", "4a", 0.0489, 0.1286, 0.054], ["C", "4a", 0.0668, 0.2139, 0.6546], ["C", "4a", 0.1233, 0.0788, 0.087], ["C", "4a", 0.2385, 0.3959, 0.3457], ["C", "4a", 0.2608, 0.1676, 0.2748], ["C", "4a", 0.3083, 0.4454, 0.3812], ["C", "4a", 0.359, 0.3587, 0.4332], ["C", "4a", 0.4199, 0.2136, 0.3061], ["C", "4a", 0.4243, 0.2383, 0.1823], ["H", "4a", 0.0576, 0.0028, 0.0231], ["H", "4a", 0.0887, 0.3868, 0.2523], ["H", "4a", -0.0067, 0.1038, 0.3268], ["H", "4a", 0.202, 0.1369, 0.4547], ["H", "4a", 0.2896, 0.0688, 0.1761], ["H", "4a", 0.3049, 0.3198, 0.4101], ["H", "4a", 0.5162, 0.2273, 0.4031], ["O", "4a", 0.236, 0.4716, 0.8249], ["O", "4a", 0.4889, 0.0271, 0.6899], ["N", "4a", 0.1851, 0.175, 0.6303], ["N", "4a", 0.1704, 0.4848, 0.2925], ["N", "4a", 0.185, 0.1675, 0.138], ["N", "4a", 0.1936, 0.1284, 0.3558], ["N", "4a", 0.2803, 0.2113, 0.0799]], "relaxed_in": "r²SCAN+rVV10", "starting_structure": "a measured one from the Crystallography Open Database"}, "values": {"sites": {"C1": {"Vzz_1e21_V_per_m2": 3.48, "asymmetry": 0.26}, "C2": {"Vzz_1e21_V_per_m2": -3.24, "asymmetry": 0.02}, "C3": {"Vzz_1e21_V_per_m2": -3.67, "asymmetry": 0.08}, "C4": {"Vzz_1e21_V_per_m2": 2.72, "asymmetry": 0.36}, "C5": {"Vzz_1e21_V_per_m2": 3.51, "asymmetry": 0.28}, "C6": {"Vzz_1e21_V_per_m2": -2.29, "asymmetry": 0.29}, "C7": {"Vzz_1e21_V_per_m2": -2.98, "asymmetry": 0.78}, "C8": {"Vzz_1e21_V_per_m2": 2.68, "asymmetry": 0.34}, "C9": {"Vzz_1e21_V_per_m2": -0.74, "asymmetry": 0.24}, "C10": {"Vzz_1e21_V_per_m2": -1.23, "asymmetry": 0.31}, "H1": {"Vzz_1e21_V_per_m2": 2.87, "asymmetry": 0.03, "isotope": "2H", "quadrupole_coupling_size_MHz": 0.198, "highest_NQR_line_MHz": 0.15}, "H2": {"Vzz_1e21_V_per_m2": 2.8, "asymmetry": 0.04, "isotope": "2H", "quadrupole_coupling_size_MHz": 0.194, "highest_NQR_line_MHz": 0.147}, "H3": {"Vzz_1e21_V_per_m2": 3.62, "asymmetry": 0.18, "isotope": "2H", "quadrupole_coupling_size_MHz": 0.25, "highest_NQR_line_MHz": 0.198}, "H4": {"Vzz_1e21_V_per_m2": 3.36, "asymmetry": 0.19, "isotope": "2H", "quadrupole_coupling_size_MHz": 0.232, "highest_NQR_line_MHz": 0.185}, "H5": {"Vzz_1e21_V_per_m2": 2.76, "asymmetry": 0.06, "isotope": "2H", "quadrupole_coupling_size_MHz": 0.191, "highest_NQR_line_MHz": 0.146}, "H6": {"Vzz_1e21_V_per_m2": 2.9, "asymmetry": 0.07, "isotope": "2H", "quadrupole_coupling_size_MHz": 0.2, "highest_NQR_line_MHz": 0.153}, "H7": {"Vzz_1e21_V_per_m2": 2.92, "asymmetry": 0.09, "isotope": "2H", "quadrupole_coupling_size_MHz": 0.202, "highest_NQR_line_MHz": 0.156}, "O1": {"Vzz_1e21_V_per_m2": -21.9, "asymmetry": 0.72, "isotope": "17O", "quadrupole_coupling_size_MHz": 13.6, "highest_NQR_line_MHz": 3.76}, "O2": {"Vzz_1e21_V_per_m2": -22.3, "asymmetry": 0.67, "isotope": "17O", "quadrupole_coupling_size_MHz": 13.8, "highest_NQR_line_MHz": 3.86}, "N1": {"Vzz_1e21_V_per_m2": -7.7, "asymmetry": 0.24, "Vzz_axis": "towards a neighbouring C", "isotope": "14N", "quadrupole_coupling_size_MHz": 3.81, "highest_NQR_line_MHz": 3.09}, "N2": {"Vzz_1e21_V_per_m2": -2.57, "asymmetry": 0.13, "Vzz_axis": "at 60° to its shortest bond (to O)", "isotope": "14N", "quadrupole_coupling_size_MHz": 1.27, "highest_NQR_line_MHz": 0.992}, "N3": {"Vzz_1e21_V_per_m2": -7.7, "asymmetry": 0.35, "Vzz_axis": "at 90° to its shortest bond (to N)", "isotope": "14N", "quadrupole_coupling_size_MHz": 3.81, "highest_NQR_line_MHz": 3.18}, "N4": {"Vzz_1e21_V_per_m2": -8.91, "asymmetry": 0.36, "Vzz_axis": "at 75° to the line to its nearest atom, an H", "isotope": "14N", "quadrupole_coupling_size_MHz": 4.4, "highest_NQR_line_MHz": 3.7}, "N5": {"Vzz_1e21_V_per_m2": 8.78, "asymmetry": 0.74, "Vzz_axis": "at 56° to its shortest bond (to C)", "isotope": "14N", "quadrupole_coupling_size_MHz": 4.34, "highest_NQR_line_MHz": 4.06}}}, "ground_state": {"method": "r²SCAN+rVV10", "program": "dft", "energy_above_hull_meV_per_atom": 393, "magnetic_order": "none"}, "notes_on_the_results": {"notes": ["By Löwdin's projections, N3's p orbital along the axis of Vzz holds 1.50 electrons, and the two across it 1.13 each on average; N4's p orbital along the axis of Vzz holds 1.71 electrons, and the two across it 1.27 each on average; N5's p orbital along the axis of Vzz holds 0.96 electrons, and the two across it 1.40 each on average. These counts move charge from anions to cations, so they compare only between sites with like neighbours, and to about 0.03 electron. In our tests such counts followed large changes of a gradient, but not always those of about 10%.", "The remaining notes are on the crystal's structure and ground state.", "Its volume ends 7% smaller than in the measured structure from which it began. The calculation leaves out thermal and zero-point expansion.", "In our tests on crystals of molecules, so narrow a gap in r²SCAN+rVV10 was typically 25 to 40% narrower than HSE06's, which may itself be too narrow."]}, "run_times": {"this_property": ["r²SCAN+rVV10 single point with electric field gradients (48 atoms, 80 k-points): 30 s on 16 vCPUs (AMD EPYC).", "r²SCAN+rVV10 single point (48 atoms, 80 k-points): 61 s on 16 vCPUs (Intel Xeon).", "Together these used 24 vCPU-minutes."]}}